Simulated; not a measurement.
{"formula": "Ca5Sn3", "space_group": "I4/mcm", "property": "electric field gradients and quadrupole couplings", "method": {"name": "r²SCAN", "program": "dft", "known_error": "In our tests on 74 crystals, 83 quadrupole couplings of various elements lay typically 10% from the measured ones, and within 25% four times in five, though small ones can be far off."}, "notes": ["The gradients are for atoms at rest. Vzz is the tensor's principal value of largest size. A coupling is the size of eQVzz/h, for the isotope's tabulated quadrupole moment Q (Stone, IAEA, INDC(NDS)-0833, 2021). A site's number counts its element's sites in the structure's order.", "Spin–orbit coupling is left out, which can move the gradients at and beside Sn. In our tests it moved some heavy elements' by next to nothing, and Bi's in Bi₂Se₃ by over half."], "caution": "Some of these results are doubtful; see the notes after them.", "values": {"sites": {"Ca1": {"Vzz_1e21_V_per_m2": 4.04, "asymmetry": 0.0, "Vzz_axis": "along c", "isotope": "43Ca", "quadrupole_coupling_size_MHz": 3.98, "highest_NQR_line_MHz": 0.853}, "Ca2": {"Vzz_1e21_V_per_m2": 1.45, "asymmetry": 0.38, "Vzz_axis": "towards a neighbouring Sn", "isotope": "43Ca", "quadrupole_coupling_size_MHz": 1.43, "highest_NQR_line_MHz": 0.301}, "Sn1": {"Vzz_1e21_V_per_m2": -2.93, "asymmetry": 0.0}, "Sn2": {"Vzz_1e21_V_per_m2": 18.5, "asymmetry": 0.36}}}, "structure": {"cell": {"a": 8.137, "c": 15.474}, "sites": [["Ca", "4c", 0, 0, 0], ["Ca", "16l", 0.1773, 0.6773, 0.141], ["Sn", "4a", 0, 0, 0.25], ["Sn", "8h", 0.3757, 0.8757, 0]], "relaxed_in": "r²SCAN", "starting_structure": "a calculated one from the Materials Project"}, "ground_state": {"method": "r²SCAN", "program": "dft", "energy_above_hull_meV_per_atom": 6, "magnetic_order": "none"}, "notes_on_the_results": {"notes": ["At Sn1 and Sn2, a coarser mesh of k-points may change the gradient by up to a quarter, or by 0.04 × 10²¹ V/m² where it is small.", "The remaining notes are on the crystal's structure and ground state.", "Learned potentials relaxed some other structures of this formula and put them higher, and DFT didn't calculate them, so one may still be lower."]}, "run_times": {"this_property": ["r²SCAN single point with electric field gradients, 2 runs (16 atoms): 13 s (200 k-points) and 17 s (432 k-points) on 16 vCPUs (AMD EPYC)."]}}